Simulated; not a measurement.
{"formula": "BaGd2CoO5", "space_group": "Immm", "property": "band gap", "method": {"name": "HSE06, without phonons or spin–orbit coupling", "program": "dft", "known_error": "In our tests on 44 magnetic insulators of 3d metals, HSE06 missed the measured gap, mostly an edge of absorption, by 0.7 eV on average, and was usually too wide."}, "notes": ["Whether the gap is direct is judged in the zone of the magnetic cell, which is twice as large as the crystal's primitive cell and folds its bands.", "Excitations within a partly filled d shell can absorb light far below this gap.", "HSE06 with spin–orbit coupling isn't set up here for magnets.", "The remaining notes are on the crystal's structure and ground state.", "r²SCAN+U can choose the wrong magnetic order, or give one to a crystal that really has none."], "structure": {"cell": {"a": 3.779, "b": 5.841, "c": 11.611}, "sites": [["Ba", "2a", 0, 0, 0], ["Gd", "4j", 0.5, 0, 0.2964], ["Co", "2c", 0.5, 0.5, 0], ["O", "2d", 0.5, 0, 0.5], ["O", "8l", 0, 0.242, 0.3512]], "relaxed_in": "r²SCAN+U (U = 2.3 eV on Co)", "starting_structure": "a measured one from the Crystallography Open Database"}, "values": {"band_gap_eV": 3.15, "gap_type": "direct", "least_direct_gap_eV": 3.15, "band_gap_with_spin_orbit_eV": null, "sizes_of_the_largest_moments_within_atomic_spheres_μB": {"Gd": 6.87, "Co": 2.48}}, "ground_state": {"method": "r²SCAN+U", "program": "dft", "energy_above_hull_meV_per_atom": 0, "band_gap_eV": 2.33, "magnetic_order": "antiferromagnetic"}, "run_times": {"this_property": ["HSE06 single point with band energies (18 atoms, 30 k-points, bands at 4 k-points, spin-polarised): 46 s on 16 vCPUs (AMD EPYC)."]}}